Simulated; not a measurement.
{"formula": "Sr14Sn3As12", "space_group": "R3", "property": "effective masses", "method": {"name": "r²SCAN+rVV10 without spin–orbit coupling or phonons, as the bare bands' conductivity masses, averaged over each edge's carriers at 300 K", "program": "The DFT code and BoltzTraP2 26.3.1", "known_error": "We have no test on bands as narrow as its holes', whose masses depend strongly on the functional, and whose real carriers often hop as small polarons, while in our tests the electrons' masses of 12 semiconductors were 8% off HSE06's."}, "notes": ["A carrier's mass is the harmonic mean over directions.", "The distance to the next band is the least at one k-point, among the states within 0.1 eV of the edge.", "Spin–orbit coupling on its heavy atoms can change the masses markedly.", "Coordinates of k are in the reciprocal axes of the conventional cell.", "The remaining notes are on the crystal's structure and ground state.", "The gap in r²SCAN+rVV10 is typically 20 to 30% too narrow, by our tests."], "caution": "Some of these results are doubtful; see the notes after them.", "structure": {"cell": {"a": 13.058, "c": 17.267}, "sites": [["Sr", "3a", 0, 0, 0], ["Sr", "3a", 0, 0, 0.2139], ["Sr", "9b", 0.0423, 0.4435, 0.8244], ["Sr", "9b", 0.046, 0.5951, 0.5825], ["Sr", "9b", 0.0476, 0.5972, 0.0881], ["Sr", "9b", 0.0721, 0.4771, 0.3423], ["Sn", "3a", 0, 0, 0.4011], ["Sn", "3a", 0, 0, 0.5653], ["Sn", "3a", 0, 0, 0.792], ["As", "9b", 0.1605, 0.7094, 0.768], ["As", "9b", 0.1671, 0.4629, 0.0086], ["As", "9b", 0.1694, 0.7205, 0.2627], ["As", "9b", 0.1705, 0.4564, 0.5278]], "relaxed_in": "r²SCAN+rVV10", "starting_structure": "a calculated one from the Materials Project"}, "values": {"electron_mass_mₑ": 2.1, "electron_masses_by_direction_mₑ": {"in the ab plane": 2.6, "along c": 1.6}, "electron_density_of_states_mass_mₑ": 2.5, "effective_density_of_conduction_states_at_300_K_per_cm3": 1e+20, "conduction_bottom_at": "near k = (0.01, 0.03, 0.76)", "distance_to_the_next_conduction_band_eV": 0.22, "hole_mass_mₑ": 3.1, "hole_masses_by_direction_mₑ": {"in the ab plane": 6.1, "along c": 1.6}, "hole_density_of_states_mass_mₑ": 7.6, "effective_density_of_valence_states_at_300_K_per_cm3": 5.2e+20, "valence_top_at": "near k = (0.32, −0.17, 0.69)", "distance_to_the_next_valence_band_eV": 0.0}, "ground_state": {"method": "r²SCAN+rVV10", "program": "dft", "energy_above_hull_meV_per_atom": 0, "magnetic_order": "none"}, "notes_on_the_results": {"notes": ["With spin–orbit coupling the valence top is at Γ, so the holes' masses may differ from these."]}, "run_times": {"this_property": ["r²SCAN+rVV10 single point with band energies, 7 runs (29 atoms, 3×3×3 k-mesh): from 21 s (bands at 2 k-points) to 4.7 min (bands at 320 k-points) on 16 vCPUs (AMD EPYC), summing to 20 min.", "BoltzTraP2, band interpolation and Boltzmann transport (29 atoms, 7 bands, 488 irreducible k-points): 8 s on 4 vCPUs (AMD EPYC).", "Together these used 5.4 vCPU-hours."]}}